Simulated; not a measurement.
{"what": "The passage of one Rh atom through monolayer 1H-MoTe₂ with O in place of one Te of the upper face.", "series": ["Metals through monolayer 1H-MoTe₂ with O in place of one Te of the upper face (the metal changes)", "Rh through openings in monolayer 1H-MoTe₂ (the opening changes)", "Rh through sheets with O in place of one chalcogen of the upper face (the sheet changes)"], "method": "Plane-wave PAW DFT in our DFT code, with a smooth cutoff about 540 eV, Gaussian smearing of 0.01 eV, a dipole correction and a search for lower electronic states at each minimum and top. Structures, and every value that names no other method, are from r²SCAN+rVV10 on Γ alone, at its own lattice constant. The values of HSE06+rVV10, rev-vdW-DF2, RPBE are single points at those structures, and not their own minima or saddles. HSE06's rVV10 has our DFT code's own fitted damping. RPBE has no dispersion. Each value under energies includes the change that r²SCAN+rVV10 gave on a Γ-centred 3×3 k-mesh. The periodic cell is neutral, with one guest, and the sheet free-standing, with no substrate, metal film or field. Energies are static, with no zero-point or thermal terms, and with collinear spin and no spin–orbit coupling.", "search": "The learned potential PET-MAD-S 1.6 proposed the structures: it dropped the atom on up to ten spots of each face (or of one, where they're alike) and put it at 16 random places in the sheet, all within 2.6 Å of the defect's middle, and relaxed 14 ways through, of which 2 had their minima relaxed in DFT. The minima and tops given here were then relaxed in r²SCAN+rVV10, with every atom free and the cell fixed, the tops by a climbing elastic band. The atom was also dropped into the widest channel in r²SCAN+rVV10 itself. The path is the lowest over all those hops, which may be joined through copies by symmetry. Hops that looked far lower than the highest weren't climbed. No search was made for a path on which one of the sheet's atoms goes on in the guest's place, so a lower route may exist. Bands were split at their relaxed dips, which then count as stops. The landings and the path were chosen on the coarser k-mesh. In choosing the deepest minimum, two more within 0.15 eV of the lowest were also compared on the finer one.", "lab_check": "The barriers are unchecked, as we found no measured one for a metal's passage through a known opening. Against related measurements, mostly on supported sheets or bulk crystals, r²SCAN+rVV10 missed two of our marks. Taking a top under the free atom's energy plus 0.3 eV as passable, it gave 4 of 5 reported outcomes (3 of them inferred with DFT's help), but not the only one that was blocked, Au at bilayer silica. For K on graphene it gave a binding 46% (0.46 eV) stronger, and a height just over 7% lower, than those on graphite, against marks of 25% and 7%. It met our marks on 6 bond lengths in graphene's holes (1.2% off on average; 4 are EXAFS fits of N-doped carbon powders) and on adatoms' sites and magnetism (5 of 6 right, but not Co's site).", "known_errors": "The search can miss a lower path or minimum. A second one, with other random starts and twice the effort, moved 5 of 58 random cases' barriers by over 0.1 eV: one down by 0.4 eV (53%), and four up by 8 to 14%. Another learned potential led DFT to a barrier over 0.1 eV lower in 2 of 27 (by 4 to 5%), and to such a deeper minimum in 1 of 28 (by 7% of its binding). Cells about twice as large moved 10 barriers by 0.05 eV on average (1.5% of their mean, but 45% of the smallest), and their binding energies by up to 7%, though the cases that depend most on the k-mesh weren't among them. In 4 cases VASP, on the same structures, differed by up to 0.02 eV in the barrier (at most 8%) and up to 0.13 eV in the binding energy (29% of that one).", "definitions": "A minimum counts if the guest has pulled none of the sheet's atoms from its place and lies within 3.4 Å of the defect's axis, or else only where no other was found. A landing is the lowest such one that an atom dropped from that side relaxed into, which can lie within the sheet, or at which the proposed paths stopped at over 2.3 Å from the middle on that side, if the way from there has the same top. A barrier is the path's top over that landing, so it leaves out the energy to get away again afterwards. The binding energy is the free atom's and the empty sheet's, less that of the deepest minimum that counts, which needn't lie on the path. A height is over the sheet's middle plane, as that lies about the atom. The solid metal is fcc Rh. Where the atom slides on from such a landing, over humps of under 0.1 eV, to a minimum that still lies over 0.2 Å on its side, that is the landing instead.", "empty_sheet": {"cell": "Mo21O1Te41", "unstrained_lattice_constant_A": 3.54, "faces_are_alike": false, "widest_straight_channel_radius_to_the_nuclei_A": 1.92, "cell_moment_muB": {"r²SCAN+rVV10": 0.0, "HSE06+rVV10": 0.0, "rev-vdW-DF2": 0.0, "RPBE": 0.0}, "highest_filled_and_lowest_empty_level_from_the_upper_vacuum_eV": {"r²SCAN+rVV10": [-5.13, -4.0], "HSE06+rVV10": [-5.37, -3.89]}, "about": "This is the lowest form that was found from starts near the plain cut. One whose atoms have hopped to other sites could be lower.", "largest_move_as_the_opening_relaxed_A": 0.35}, "free_atom_moment_muB": {"r²SCAN+rVV10": 3.0, "HSE06+rVV10": 3.0, "rev-vdW-DF2": 3.0, "RPBE": 3.0}, "outcome": "From above the atom can stop at a height of 2.0 Å, but a way that never rises more than 0.1 eV above that leads on to a minimum that is 0.39 eV lower, in r²SCAN+rVV10 on the coarser k-mesh. So that minimum is taken as the landing. A trap lies on the path, out of which the atom has to climb about 1.3 eV in r²SCAN+rVV10, more than the barrier from above. On the way from below the atom meets a trap, out of which it has to climb about 1.0 eV in r²SCAN+rVV10, more than the barrier from that side.", "energies": {"barrier_from_above_eV": {"r²SCAN+rVV10": 0.89, "HSE06+rVV10": 1.01, "rev-vdW-DF2": 0.88, "RPBE": 0.67}, "barrier_from_below_eV": {"r²SCAN+rVV10": 0.6, "HSE06+rVV10": 0.71, "rev-vdW-DF2": 0.58, "RPBE": 0.7}, "binding_energy_eV": {"r²SCAN+rVV10": 3.75, "HSE06+rVV10": 3.8, "rev-vdW-DF2": 3.97, "RPBE": 2.66}, "top_over_the_free_atom_eV": {"r²SCAN+rVV10": -2.54, "HSE06+rVV10": -2.13, "rev-vdW-DF2": -2.87, "RPBE": -1.88}, "top_over_the_deepest_minimum_eV": {"r²SCAN+rVV10": 1.2, "HSE06+rVV10": 1.68, "rev-vdW-DF2": 1.11, "RPBE": 0.78}, "deepest_minimum_over_the_solid_metal_eV": {"r²SCAN+rVV10": 2.04}, "top_over_the_solid_metal_eV": {"r²SCAN+rVV10": 3.25}, "deepest_minimum_over_an_adatom_on_the_perfect_sheet_eV": {"r²SCAN+rVV10": -0.67, "HSE06+rVV10": -1.0, "rev-vdW-DF2": -0.6, "RPBE": -0.16}, "top_over_an_adatom_on_the_perfect_sheet_eV": {"r²SCAN+rVV10": 0.53, "HSE06+rVV10": 0.67, "rev-vdW-DF2": 0.51, "RPBE": 0.62}}, "agreement": {"barrier_from_above": "The 4 functionals span 0.34 eV (38% of r²SCAN+rVV10's value), and agree on the sign.", "binding_energy": "The 4 functionals span 1.31 eV (35% of r²SCAN+rVV10's value), and agree on the sign.", "top_over_the_free_atom": "The 4 functionals span 0.99 eV (39% of r²SCAN+rVV10's value), and agree on the sign."}, "landing_from_above": {"height_A": 1.19, "nearest_neighbours_A": {"O": [1.97], "Mo": [2.26, 2.63, 3.0], "Te": [2.58, 2.76]}, "guest_hirshfeld_moment_muB": 0.23, "guest_bader_charge_e": -0.09, "sheet_bonds_opened": ["Mo–O from 2.06 to 3.36 Å"], "largest_move_of_a_sheet_atom_A": 0.75, "cell_moment_muB": {"r²SCAN+rVV10": 1.0, "HSE06+rVV10": 1.0, "rev-vdW-DF2": 1.0, "RPBE": 1.0}, "highest_filled_and_lowest_empty_level_from_the_upper_vacuum_eV": {"r²SCAN+rVV10": [-4.78, -4.38], "HSE06+rVV10": [-5.09, -4.23]}}, "landing_from_below": {"height_A": -2.91, "nearest_neighbours_A": {"Te": [2.47, 2.48, 2.49], "Mo": [2.9]}, "guest_hirshfeld_moment_muB": 0.46, "guest_bader_charge_e": -0.26, "largest_move_of_a_sheet_atom_A": 0.26, "cell_moment_muB": {"r²SCAN+rVV10": 1.0, "HSE06+rVV10": 1.0, "rev-vdW-DF2": 1.0, "RPBE": 1.0}, "highest_filled_and_lowest_empty_level_from_the_upper_vacuum_eV": {"r²SCAN+rVV10": [-4.97, -4.57], "HSE06+rVV10": [-5.3, -4.21]}}, "deepest_minimum": {"height_A": -0.08, "nearest_neighbours_A": {"O": [2.27], "Mo": [2.44, 2.61, 2.82], "Te": [2.53, 2.58, 2.73]}, "guest_hirshfeld_moment_muB": 0.04, "guest_bader_charge_e": -0.22, "sheet_bonds_opened": ["Mo–Te from 2.76 to 3.98 Å", "Mo–Te from 2.73 to 4.07 Å"], "sheet_bonds_made": ["Mo–Te from 4.30 to 2.88 Å", "Mo–Te from 4.33 to 2.87 Å", "Mo–Mo from 3.53 to 2.66 Å"], "largest_move_of_a_sheet_atom_A": 1.46, "cell_moment_muB": {"r²SCAN+rVV10": 1.0, "HSE06+rVV10": 1.0, "rev-vdW-DF2": 1.0, "RPBE": 1.0}, "highest_filled_and_lowest_empty_level_from_the_upper_vacuum_eV": {"r²SCAN+rVV10": [-4.79, -4.36], "HSE06+rVV10": [-5.13, -4.22]}}, "top_of_the_path": {"height_A": -2.26, "nearest_neighbours_A": {"Mo": [2.42], "Te": [2.44, 2.51, 2.52]}, "guest_hirshfeld_moment_muB": 0.24, "guest_bader_charge_e": -0.41, "sheet_bonds_opened": ["Mo–Te from 2.73 to 3.61 Å"], "largest_move_of_a_sheet_atom_A": 0.68, "cell_moment_muB": {"r²SCAN+rVV10": 1.0, "HSE06+rVV10": 1.0, "rev-vdW-DF2": 1.0, "RPBE": 1.0}, "highest_filled_and_lowest_empty_level_from_the_upper_vacuum_eV": {"r²SCAN+rVV10": [-4.88, -4.57], "HSE06+rVV10": [-5.22, -4.41]}, "energy_of_bending_the_sheet_alone_eV": 2.25}, "path": {"about": "From above to below, in r²SCAN+rVV10, without the finer mesh. Energies count from the landing from above, and the images' include the smearing's entropy.", "steps": [{"minimum_eV": 0.0, "height_A": 1.19, "nearest_neighbours_A": {"O": [1.97], "Mo": [2.26, 2.63, 3.0], "Te": [2.58, 2.76]}}, {"hop": "climbed", "top_eV": 0.64, "images_height_A": [1.19, 1.21, 1.36, 0.93, 0.88, 0.79, 0.3, -0.08], "images_eV": [0.0, 0.28, 0.38, 0.6, 0.64, 0.04, -0.23, -0.39], "images_cell_moment_muB": [1.0, 1.0, 1.0, 1.0, 1.0, 1.0, 1.0, 1.0]}, {"minimum_eV": -0.39, "height_A": -0.08, "nearest_neighbours_A": {"O": [2.27], "Mo": [2.44, 2.61, 2.82], "Te": [2.53, 2.58, 2.73]}}, {"hop": "climbed", "top_eV": 0.05, "images_height_A": [-0.08, -0.47, -0.73, -0.65, -0.6], "images_eV": [-0.39, -0.21, 0.05, -0.12, -0.21], "images_cell_moment_muB": [1.0, 1.0, 1.0, 1.0, 1.0]}, {"minimum_eV": -0.21, "height_A": -0.6, "nearest_neighbours_A": {"Mo": [2.43, 2.97, 3.15], "Te": [2.54, 2.56, 2.69, 2.71]}}, {"hop": "climbed", "top_eV": -0.1, "images_height_A": [-0.6, -0.63, -0.66, -0.69, -0.67], "images_eV": [-0.21, -0.1, -0.21, -0.29, -0.31], "images_cell_moment_muB": [1.0, 1.0, 1.0, 1.0, 1.0]}, {"minimum_eV": -0.31, "height_A": -0.67, "nearest_neighbours_A": {"Mo": [2.33, 2.96, 3.08], "Te": [2.55, 2.59, 2.66, 2.67]}}, {"hop": "climbed", "top_eV": 0.94, "images_height_A": [-0.67, -1.04, -1.54, -1.71, -2.26, -2.91], "images_eV": [-0.31, 0.15, 0.68, 0.67, 0.94, 0.35], "images_cell_moment_muB": [1.0, 1.0, 1.0, 1.0, 1.0, 1.0]}, {"minimum_eV": 0.35, "height_A": -2.91, "nearest_neighbours_A": {"Te": [2.47, 2.48, 2.49], "Mo": [2.9]}}], "crosses_this_far_from_the_axis_A": 1.7, "higher_paths_tops_eV": [1.12]}, "structures": {"about": "Cartesian positions in Å, from r²SCAN+rVV10, of the guest and of 24 of the sheet's atoms about its way.", "cell": [[15.928, 3.065, 0.0], [-10.619, 12.261, 0.0], [0.0, 0.0, 18.0]], "empty": ["Mo -1.58 0.92 -0.10", "O 0.00 0.00 0.85", "Te 0.00 0.00 -2.14", "Te -1.72 2.95 1.76", "Te -1.78 3.04 -1.80", "Mo 3.52 -2.03 -0.02", "Mo 1.58 0.91 -0.10", "Te 3.41 0.01 1.76", "Te 3.52 0.02 -1.80", "Mo 0.00 4.06 -0.02", "Te 1.72 2.94 1.76", "Te 1.78 3.03 -1.80", "Mo 5.28 1.04 0.02", "Mo 3.54 4.05 0.02", "Te 5.30 3.05 1.84", "Te 5.32 3.07 -1.77", "Mo -3.52 -2.03 -0.02", "Te -1.69 -2.96 1.76", "Te -1.75 -3.06 -1.80", "Te -3.40 0.02 1.76", "Te -3.52 0.02 -1.80", "Mo 0.00 -1.82 -0.10", "Te 1.69 -2.96 1.76", "Te 1.74 -3.06 -1.80"], "landing_from_above": ["Rh 1.36 -0.36 1.20", "Mo -1.77 0.86 -0.01", "O -0.60 -0.33 1.15", "Te 0.09 0.05 -1.83", "Te -1.69 2.92 1.76", "Te -1.75 2.97 -1.78", "Mo 3.63 -2.02 0.15", "Mo 2.00 1.31 -0.19", "Te 3.79 0.02 1.98", "Te 3.65 -0.04 -1.82", "Mo 0.07 4.02 -0.04", "Te 1.84 3.10 1.78", "Te 1.81 3.24 -2.03", "Mo 5.34 1.06 -0.02", "Mo 3.54 4.15 -0.07", "Te 5.32 3.13 1.74", "Te 5.34 3.10 -1.84", "Mo -3.55 -2.10 -0.03", "Te -1.91 -3.12 1.89", "Te -1.82 -3.09 -1.89", "Te -3.58 -0.05 1.79", "Te -3.55 -0.02 -1.82", "Mo -0.32 -2.02 0.06", "Te 1.66 -3.03 1.85", "Te 1.71 -2.96 -1.61"], "landing_from_below": ["Rh 1.85 1.06 -3.11", "Mo -1.57 0.95 -0.12", "O 0.04 0.03 0.77", "Te -0.18 -0.10 -2.30", "Te -1.72 2.94 1.77", "Te -1.80 3.05 -1.83", "Mo 3.51 -2.08 -0.03", "Mo 1.58 0.90 -0.22", "Te 3.37 0.02 1.67", "Te 3.68 -0.09 -1.88", "Mo -0.05 4.08 -0.03", "Te 1.71 2.89 1.67", "Te 1.76 3.22 -1.88", "Mo 5.31 1.04 0.01", "Mo 3.56 4.07 0.02", "Te 5.29 3.05 1.84", "Te 5.33 3.07 -1.78", "Mo -3.52 -2.03 0.00", "Te -1.68 -2.95 1.76", "Te -1.75 -3.08 -1.78", "Te -3.39 0.03 1.76", "Te -3.55 0.03 -1.77", "Mo 0.03 -1.83 -0.12", "Te 1.68 -2.95 1.77", "Te 1.74 -3.07 -1.82"], "deepest_minimum": ["Rh 1.70 -0.33 -0.18", "Mo -1.95 0.67 -0.14", "O -0.31 -0.16 0.86", "Te -0.16 -0.12 -2.17", "Te -1.59 2.87 1.66", "Te -1.65 2.98 -1.72", "Mo 3.79 -2.20 0.00", "Mo 0.37 1.72 -0.12", "Te 3.53 0.02 1.61", "Te 3.69 -0.02 -1.72", "Mo 0.14 4.37 0.00", "Te 1.83 3.05 1.78", "Te 1.86 3.19 -1.81", "Mo 5.48 1.11 0.01", "Mo 3.66 4.12 0.04", "Te 5.35 3.08 1.87", "Te 5.36 3.11 -1.80", "Mo -3.56 -2.08 -0.04", "Te -1.81 -3.04 1.84", "Te -1.86 -3.17 -1.89", "Te -3.54 -0.09 1.84", "Te -3.71 -0.10 -1.95", "Mo -0.30 -2.02 -0.09", "Te 1.70 -2.92 1.69", "Te 1.75 -3.02 -1.71"], "top_of_the_path": ["Rh 2.00 1.01 -2.47", "Mo -1.63 0.90 -0.10", "O -0.05 -0.02 0.83", "Te -0.24 -0.14 -2.30", "Te -1.71 2.92 1.78", "Te -1.79 3.05 -1.77", "Mo 3.56 -2.14 -0.10", "Mo 1.33 1.04 -0.15", "Te 3.32 0.05 1.50", "Te 4.01 -0.34 -2.12", "Mo -0.03 4.13 0.01", "Te 1.74 2.99 1.72", "Te 1.71 3.44 -1.93", "Mo 5.35 1.02 -0.09", "Mo 3.55 4.11 -0.03", "Te 5.27 3.01 1.77", "Te 5.33 3.09 -1.83", "Mo -3.52 -2.03 0.02", "Te -1.66 -2.95 1.76", "Te -1.78 -3.11 -1.78", "Te -3.42 0.01 1.80", "Te -3.59 0.02 -1.78", "Mo 0.01 -1.85 -0.15", "Te 1.71 -2.93 1.73", "Te 1.74 -3.09 -1.86"]}, "run_times": ["relaxation with r²SCAN+rVV10 in our DFT code (3 atoms): 9 s on 8 vCPUs (AMD EPYC).", "starting structures, relaxed by the learned potential PET-MAD-S 1.6 (63 atoms): 37 s on 4 vCPUs (AMD EPYC).", "r²SCAN+rVV10 relaxations in our DFT code, with searches for lower electronic states, 20 runs (63 to 64 atoms): 151 to 1,292 s each on 16 vCPUs (AMD EPYC, Intel Xeon).", "a search for resting places and paths, by the learned potential PET-MAD-S 1.6 (64 atoms): 1,551 s on 8 vCPUs (AMD EPYC).", "r²SCAN+rVV10 climbing elastic band in our DFT code, with a search for lower electronic states at its top, 10 runs (64 atoms): 1,392 to 6,341 s each on 16 vCPUs (AMD EPYC, Intel Xeon).", "single points in our DFT code, with searches for lower electronic states, by r²SCAN+rVV10, rev-vdW-DF2, RPBE, 8 runs (1 to 64 atoms): 46 to 3,079 s each on 16 vCPUs (AMD EPYC, Intel Xeon, Intel Xeon 6975P-C).", "HSE06+rVV10 single point in our DFT code, started from r²SCAN+rVV10's, with searches for lower electronic states (64 atoms): 72 s on one H100.", "HSE06+rVV10 single point in our DFT code, started from r²SCAN+rVV10's, with searches for lower electronic states, 5 runs (1 to 64 atoms): 14 to 111 s each on one H200.", "single points in our DFT code, with searches for lower electronic states, by r²SCAN+rVV10 (63 atoms): 311 s on 16 vCPUs (AMD EPYC).", "r²SCAN+rVV10 relaxation of the solid metal in our DFT code (1 atoms): 12 s on 8 vCPUs (AMD EPYC)."]}